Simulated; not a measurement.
{"formula": "Ba2AuScO6", "space_group": "Fm-3m", "property": "refractive index and optical absorption", "method": {"name": "r²SCAN by independent particles, moved to HSE06's gap, without excitons, local fields, phonons or spin–orbit coupling", "program": "dft", "known_error": "In our tests on 54 crystals with direct gaps over 1.2 eV, it missed the refractive index measured below the gap by 3% on average, while Abbe numbers were about a quarter too high, and absorption near the edge was often only half the measured."}, "notes": ["If p, d or f levels of Au form a band edge, spin–orbit coupling mixes them, which can brighten a weak or forbidden transition, though not one that parity forbids.", "If this gap lies between the filled and the empty d levels of Au, excitations within that shell can absorb light far below it.", "The onsets share the error of HSE06's gap. In our one test on a compound with trivalent Cu, Ag or Au, the mixed-valent AgO, HSE06's gap was a few tenths of an eV narrower than the measured one, though it often overstates other metals' gaps between d levels.", "The remaining notes are on the crystal's structure and ground state.", "In our tests on compounds of Rh, Ir, Pd, Pt or Au with oxygen or a halogen, the gap in r²SCAN was typically 30 to 50% narrower than HSE06's, which may itself be too wide."], "caution": "Some of these results are doubtful; see the notes after them.", "values": {"refractive_index_at_long_wavelengths": 2.33, "electronic_permittivity": 5.44, "refractive_index_at_589_nm": 2.47, "abbe_number": 11, "onset_of_direct_absorption_at_1_per_μm_eV": 3.02, "onset_above_band_gap_eV": 0.05, "onset_of_direct_absorption_at_10_per_μm_eV": 3.31, "direct_absorption_at_589_nm_per_μm": 0, "efficiency_of_an_ideal_solar_cell_0.5_μm_thick_by_direct_absorption_percent": 4.3}, "structure": {"cell": {"a": 8.189}, "sites": [["Ba", "8c", 0.25, 0.25, 0.25], ["Au", "4a", 0, 0, 0], ["Sc", "4b", 0.5, 0.5, 0.5], ["O", "24e", 0.2449, 0, 0]], "relaxed_in": "r²SCAN", "starting_structure": "a calculated one from the Open Quantum Materials Database"}, "ground_state": {"method": "r²SCAN", "program": "dft", "energy_above_hull_meV_per_atom": 1, "magnetic_order": "none"}, "notes_on_the_results": {"notes": ["Every transition is moved up by 1.25 eV, which makes the least direct gap 2.98 eV, as in HSE06. That is also its band gap.", "The transition across r²SCAN's least direct gap, at X, is forbidden or nearly so: its Kane energy 2|p|²/m is under 0.01 eV. The first transition at that point whose mean Kane energy is 1 eV or more lies 0.89 eV higher.", "Up to 10 eV, the mean ε₂, smoothed by 0.1 eV, has peaks of 7.0 at 3.9 eV, 4.5 at 5.1 eV, 9.3 at 6.1 eV and 6.1 at 7.0 eV.", "Sunlight (AM1.5G) offers 2.0 mA/cm² above the band gap of 2.98 eV, of which a film 500 nm thick on a mirror, with no reflection at its front, absorbs 1.8. With only the radiative loss of a perfect absorber with that gap, a film's efficiency would be 4.3%.", "Spin–orbit coupling, which is left out, narrows the least direct gap by 0.06 eV, and may move the onsets by as much.", "In hindsight, the test on AgO probably shows no error of HSE06's."]}, "run_times": {"this_property": ["HSE06 single point (10 atoms, 4×4×4 k-mesh): 10 s on 16 vCPUs (AMD EPYC).", "r²SCAN single point with independent-particle optics, 2 runs (10 atoms, 5×5×5 k-mesh): 5 s (1 k-point for the optics, 30 empty bands) and 57 s (46 empty bands, k·p interpolation between the k-points) on 4 vCPUs (AMD EPYC).", "Together these used 6.8 vCPU-minutes."]}}